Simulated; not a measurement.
{"formula": "Ba2AlNbO6", "space_group": "Fm-3m", "property": "point defect", "of": {"defect": "Ba vacancy"}, "method": {"name": "HSE06 supercell at one k-point, with the atoms held where r²SCAN left them after a search in PBEsol, and corrected for its size", "program": "VASP 6.6.1, with our DFT code for the band gap and the permittivities, and pydefect 0.10.1 for the correction", "known_error": "This sort of defect wasn't checked systematically, but donors' levels deeper than 0.1 eV were 0.3 eV from measured ones on average, and anion vacancies' 0.5 eV; it binds localised holes less deeply than our study in r²SCAN, by up to 2 eV in the widest gaps."}, "notes": ["At a charge of 0 or above, the vacancy's holes can bond the anions around it in many ways. So further starting structures brought those anions together, or moved one towards the empty site. The most promising new structures, if any, were also relaxed in r²SCAN, and count where it finds them clearly lower. A still lower one isn't ruled out.", "Only the nearest neighbours are listed, so longer bonds may be left out.", "In such a compound of Nb, HSE06's gap may be too wide as well as too narrow, and the levels' depths err with it.", "The remaining notes are on the crystal's structure and ground state.", "In a wide-gap oxide of Ti, V, Nb, Ta, Mo or W, the gap in r²SCAN is typically 0 to 15% below the measured edge of absorption, by our tests."], "caution": "Some of these results are doubtful; see the notes after them.", "structure": {"cell": {"a": 7.976}, "sites": [["Ba", "8c", 0.25, 0.25, 0.25], ["Al", "4a", 0, 0, 0], ["Nb", "4b", 0.5, 0.5, 0.5], ["O", "24e", 0.2476, 0, 0]], "relaxed_in": "r²SCAN", "starting_structure": "a calculated one from the Alexandria database"}, "values": {"host_band_gap_eV": 4.49, "stable_charges": null, "transition_levels": [{"charges": "+2/-2", "above_valence_band_eV": null, "below_conduction_band_eV": null}]}, "ground_state": {"method": "r²SCAN", "program": "our DFT code", "energy_above_hull_meV_per_atom": 10, "magnetic_order": "none"}, "notes_on_the_results": {"notes": ["Charges from +2 to −2 were calculated, in a supercell of 60 atoms whose images lie 9.8 Å apart. There, at one mean-value k-point, away from Γ, VASP relaxed 22 defect structures with PBEsol, and then, with r²SCAN, the best at each charge that the defect held. A relaxation stops, often at its first step in the second functional, once it is predicted to gain under 4 meV more in the first or 8 meV in the second, and that gain is counted. One that runs out of steps may have up to 50 meV left. The size correction (after Kumagai and Oba) uses a static permittivity of 28.", "VASP then ran HSE06 on four of the defect's structures and on the perfect cell, with the atoms held. Those are the states that were stable in r²SCAN or might become so, and the hybrid hasn't tested any other charge. The valence-band top is the perfect cell's highest level, moved by r²SCAN's step from its k-point to the true top, and the gap of 4.5 eV is HSE06's by our DFT code.", "As the Fermi level rises through the gap, the defect's charge seems to go from +2 to −2. (+2/−2) isn't settled: at a charge of +1, its electron might trap itself in so polar a crystal, and no distortion that would trap it was calculated. Whatever that state's energy, the charges +2 and 0 cross 0.83 eV above the valence-band top and 3.66 eV below the conduction-band bottom. The charge of −2 may not be stable at all, since the state at a charge of +1 may lie lower.", "Counting from the valence-band top, the study from r²SCAN's energies, in the same gap, has (+2/−1) unsettled at 0.51 eV; (−1/−2) at 0.59 eV. That study's energy at a charge of −1 isn't plain r²SCAN's, whose self-interaction tends to spread a carrier. The trapped hole's energy is taken from its orbital, as calculated in the same structure without that carrier.", "At a charge of −2, its 12 nearest O (at first 2.82 Å away) move about 0.05 Å outwards. At a charge of +2, one O atom nearby moves 1.7 Å, and then has 1 O at 1.49 Å, while one other O atom moves 1.2 Å, and 4 atoms have between them formed 2 O–O bonds of 1.49 to 1.53 Å.", "At a charge of 0, HSE06 leaves a force of 1.1 eV/Å, net of any in the perfect cell, on an atom of a localised state that misses being stable by 0.42 eV, so that state might gain up to some tenths of an eV by relaxing. With self-interaction taken out, the study in r²SCAN traps a hole 0.59 eV from the valence-band top, at a charge of −1. Methods can differ by half an eV or more on such a carrier, even on one structure.", "These further numbers aren't settled. By HSE06's own states, at +2, 0, −1 and −2, (+2/−2) lies 0.62 eV above the valence-band top."]}, "run_times": {"this_property": ["Our DFT code, r²SCAN single point (10 atoms, 4×4×4 k-mesh): 4 s on 4 vCPUs (AMD EPYC).", "Our DFT code, HSE06 single point (10 atoms, 4×4×4 k-mesh): 10 s on 16 vCPUs (AMD EPYC).", "Our DFT code, r²SCAN single point with band energies (10 atoms, 5×5×5 k-mesh, bands at 4 k-points): 6 s on 4 vCPUs (AMD EPYC).", "Our DFT code, r²SCAN DFPT Γ-point phonons, permittivity and Born charges with their ground state (10 atoms, 4×4×4 k-mesh, further k-points of its own for the field's response): 22 s on 4 vCPUs (AMD EPYC).", "pydefect, finite-size charge corrections, 26 runs: 1 to 4 s each on 4 vCPUs, summing to 57 s.", "Its runs, timed or not, include those on the perfect crystal, and the semilocal search for the defect's structures."]}}